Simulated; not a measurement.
{"formula": "MoFe2Ni", "space_group": "P4/mmm", "property": "optical response and colour of a metal", "method": {"name": "r²SCAN", "program": "dft", "known_error": "In our tests on 21 metals, its reflectance near 633 nm missed the measured one by 4 percentage points in the median, but by 19 to 28 in copper, TiN and AuAl₂, and in an earlier test by 38 in VN."}, "notes": ["The spectrum is that of independent particles, without local fields or spin–orbit coupling. The free electrons' damping isn't calculated, but taken as 0.1 eV. The transitions between bands are smeared by 0.1 eV, and their lifetimes, which would smooth peaks and dips, are left out.", "A reflectance is a flat surface's at normal incidence, and the colour is that of its mirror reflection in daylight. They and ε are means over polarisations. The film is free-standing and has that mean ε, and the sunlight is AM1.5G. The sphere is far smaller than the wavelength, and a value for a range is a mean over photon energy.", "These are the figures of the magnetic order that is given, and can change much with that order. The plasma energy and colour can be far off if the moments are false.", "The lowest plasmon is taken as the first energy at which ε₁ rises through zero with an ε₂ under 2, or under 5 if that zero is sharp. The strongest peak of energy loss can lie far higher. Over 8 eV ε₁ often grazes zero, so the plasmon can be many eV wide, and another zero could have counted. Its energy hasn't been tested against measurement.", "The remaining notes are on the crystal's structure and ground state.", "r²SCAN puts the magnetic metals Cr, Fe and Co too low in energy beside many of their compounds, so one that has been made can seem unstable, most of all where that element is among its competing phases.", "r²SCAN can give a metal moments that are too large, or that the real one lacks, and can choose the wrong order."], "structure": {"cell": {"a": 3.596, "c": 3.697}, "sites": [["Mo", "1a", 0, 0, 0], ["Fe", "2e", 0, 0.5, 0.5], ["Ni", "1c", 0.5, 0.5, 0]], "relaxed_in": "r²SCAN", "starting_structure": "a calculated one from the Alexandria database"}, "values": {"unscreened_plasma_energy_of_free_electrons_eV": 4.67, "least_unscreened_plasma_energy_over_polarisations_eV": 4.59, "polarisation_of_plasmon_and_onset": "none, as they are those of the mean ε", "lowest_plasmon_eV": 15.87, "interband_onset_eV": null, "reflectance_percent": {"450 nm": 68, "550 nm": 65, "633 nm": 66, "650 nm": 65}, "permittivity_at_633_nm": {"ε1": 2.1, "ε2": 47}, "interband_ε2": {"0.5 eV": 40, "0.75 eV": 36, "1 eV": 47, "1.25 eV": 46, "1.5 eV": 46, "2 eV": 45, "3 eV": 27, "5 eV": 8.0}, "colour_CIELAB": {"L*": 85, "a*": 1, "b*": -1, "C*": 2}, "sunlight_absorbed_by_an_opaque_piece_percent": 35, "daylight_through_a_10_nm_film_percent": 9, "width_of_hyperbolic_range_eV": 0.0, "absorption_of_a_small_sphere_in_water_um2_per_um3": {"400 to 700 nm": 7.2, "700 to 1350 nm": 2.6}, "mean_interband_ε2_from_800_to_2500_nm": 43}, "ground_state": {"method": "r²SCAN", "program": "dft", "energy_above_hull_meV_per_atom": 257, "magnetic_order": "ferrimagnetic"}, "notes_on_the_results": {"notes": ["The free electrons' plasma energy is 4.67 eV (4.7 across c and 4.6 along c). The mean ε₁ first rises through zero at 0.65 eV, but with an ε₂ of 41 that is too damped to count as a plasmon. The lowest zero that is sharp, or has little loss, is the plasmon at 15.87 eV.", "Up to 8 eV, the mean ε₂ of the transitions between bands has a local peak of 50 at 1.1 eV. It is already over 1 at 0.3 eV, the lowest energy that is looked at, so no onset is given. A clear window, in which it stays under 1 just above the plasmon, is looked for only where the plasmon lies under 5 eV.", "At 633 nm, by axis, ε is −0.12 + 49i across c and 6.6 + 42i along c. Depending on the polarisation, it reflects 67% across c and 63% along c, a contrast of 4 points.", "The absorption of a small sphere of it in water has no strong, clear peak between 0.5 and 5 eV, but rises to 53 μm² per μm³ by 5 eV. The sphere's plasmon needs ε₁ near −3.5 and a small ε₂.", "From 1.96 eV to 2.31 eV, ε₁ is negative for one polarisation and positive for another. But to count as hyperbolic it has to be larger in size than ε₂ in both, and no such range is 0.05 eV wide. Within that stretch it comes nearest at 2.16 eV, where ε is −4.9 + 40i across c and 5.7 + 44i along c."]}, "run_times": {"this_property": ["r²SCAN single point with independent-particle optics (4 atoms, 4,356 k-points, 1,089-point k-mesh for the optics, 72 bands, k·p interpolation between the k-points, spin-polarised): 2.6 min on 4 vCPUs (Intel Xeon)."]}}